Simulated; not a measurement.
{"formula": "Sc3PTe", "space_group": "P2_1/m", "property": "electric field gradients and quadrupole couplings", "method": {"name": "r²SCAN", "program": "dft", "known_error": "In our tests on 74 crystals, none a known magnet or with a U, 83 quadrupole couplings lay typically 10% from the measured ones, but small ones can be far off, and in four salts with nearly degenerate d orbitals Fe's Mössbauer splittings were mostly 1.6 to 3 times too large."}, "notes": ["The gradients are for atoms at rest. Vzz is the tensor's principal value of largest size. A coupling is the size of eQVzz/h, for the isotope's tabulated quadrupole moment Q (Stone, IAEA, INDC(NDS)-0833, 2021). A site's number counts its element's sites in the structure's order.", "Spin–orbit coupling is left out, which can move the gradients at and beside Te. In our tests it moved some heavy elements' by next to nothing, and Bi's in Bi₂Se₃ by over half.", "The gradients are those of the magnetic state, whose order, uneven filling of the orbitals or slight distortion can give a site a gradient or an asymmetry that the structure's symmetry forbids. Where it makes a site's atoms differ, the largest is given. An NQR line leaves out the hyperfine field of that order, which would split it."], "caution": "Some of these results are doubtful; see the notes after them.", "structure": {"cell": {"a": 6.351, "b": 3.942, "c": 8.748, "beta": 95.28}, "sites": [["Sc", "2e", 0.0164, 0.25, 0.1593], ["Sc", "2e", 0.5197, 0.25, 0.1627], ["Sc", "2e", 0.6925, 0.25, 0.5894], ["P", "2e", 0.7392, 0.25, 0.9128], ["Te", "2e", 0.2098, 0.25, 0.6527]], "relaxed_in": "r²SCAN", "starting_structure": "a calculated one from the Alexandria database"}, "values": {"sites": {"Sc1": {"Vzz_1e21_V_per_m2": -3.14, "asymmetry": 0.25, "Vzz_axis": "at 60° to its shortest bond (to P)", "isotope": "45Sc", "quadrupole_coupling_size_MHz": 16.7, "highest_NQR_line_MHz": 3.56}, "Sc2": {"Vzz_1e21_V_per_m2": -3.08, "asymmetry": 0.03, "Vzz_axis": "at 65° to its shortest bond (to P)", "isotope": "45Sc", "quadrupole_coupling_size_MHz": 16.4, "highest_NQR_line_MHz": 3.51}, "Sc3": {"Vzz_1e21_V_per_m2": 3.99, "asymmetry": 0.15, "Vzz_axis": "along a", "isotope": "45Sc", "quadrupole_coupling_size_MHz": 21.2, "highest_NQR_line_MHz": 4.54}, "P": {"Vzz_1e21_V_per_m2": 1.81, "asymmetry": 0.34}, "Te": {"Vzz_1e21_V_per_m2": 11.2, "asymmetry": 0.33}}}, "ground_state": {"method": "r²SCAN", "program": "dft", "energy_above_hull_meV_per_atom": 55, "magnetic_order": "antiferromagnetic", "kind_of_order_is_decided_in_this_method": false}, "notes_on_the_results": {"notes": ["At P and Te, a coarser mesh of k-points may change the gradient by up to a quarter, or by 0.04 × 10²¹ V/m² where it is small.", "The remaining notes are on the crystal's structure and ground state.", "The magnetic order is undecided, since the lowest states are too close to rank with confidence. DFT often gives a metal weak moments that the real one lacks, so this one's may not be real."]}, "run_times": {"this_property": ["r²SCAN single point with electric field gradients, 2 runs (20 atoms, spin-polarised): 49 s (210 k-points) and 1.7 min (432 k-points) on 16 vCPUs (AMD EPYC)."]}}